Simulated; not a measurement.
{"formula": "WSe2", "space_group": "P6_3/mmc", "property": "point defect", "of": {"defect": "interstitial Al"}, "method": {"name": "DD-RSH-CAM supercell at one k-point, with the atoms relaxed from where r²SCAN+rVV10 left them after a search in PBEsol, and corrected for its size, with r²SCAN+rVV10's changes of energy in a larger supercell of 114 atoms", "program": "VASP 6.6.1, with our DFT code for the band gap and the permittivities, and pydefect 0.10.1 for the correction", "known_error": "This sort of defect wasn't checked systematically, but donors' levels deeper than 0.1 eV were 0.4 eV from measured ones on average, and anion vacancies' 0.2 eV; those tests had no larger supercell and no relaxation in the hybrid. This method failed a later check on impurities of many sorts, though it would have passed without the cases in Ge. It missed 6 of 24 measured levels, and we allowed at most a fifth. With each missed one put at a band edge, it was off by 19% of the gap on average, and a guess of mid-gap by 28%. That leaves out 82 more, which it hadn't settled or hadn't been run for. Of the 17 in hosts other than Ge it missed 3, and was off by 14%, against that guess's 25%."}, "notes": ["Charges from +3 to +1 were calculated, in a supercell of 54 atoms whose images lie 9.9 Å apart. There, at one mean-value k-point, away from Γ, VASP relaxed ten defect structures with PBEsol, and then, with r²SCAN+rVV10, the best at each charge that the defect held. A relaxation stops, often at its first step in the second functional, once it is predicted to gain under 4 meV more in the first or 8 meV in the second, and that gain is counted. One that runs out of steps may have up to 50 meV left. The size correction (after Kumagai and Oba) uses a static permittivity of 6.4 to 14.6 by axis.", "Each charge's spin was chosen at a k-point that splits degenerate levels, and in PBEsol unless another came close there, so a higher one may be the true one. Only its likeliest places were calculated, so a lower one may have been missed. Only the nearest neighbours are listed, so longer bonds may be left out.", "A shallow level's depth isn't the hybrid's own, since the model takes its mass and permittivity from the study in r²SCAN.", "The remaining notes are on the crystal's structure and ground state.", "The gap in r²SCAN+rVV10 is typically 20 to 30% too narrow, by our tests."], "caution": "Some of these results are doubtful; see the notes after them.", "values": {"host_band_gap_eV": 1.52, "stable_charges": [3, 2, 1, 0], "further_charges_may_be_stable": true, "transition_levels": [{"charges": "+3/+2", "above_valence_band_eV": 0.04, "below_conduction_band_eV": 1.48}, {"charges": "+2/+1", "above_valence_band_eV": 0.34, "below_conduction_band_eV": 1.18}, {"charges": "+1/0", "above_valence_band_eV": 1.46, "below_conduction_band_eV": 0.06, "kind": "shallow donor"}], "capture_of_a_carrier": {"charge_before": 2, "captures": "electron", "zero_phonon_line_eV": 1.18, "relaxation_energy_eV": 0.05, "mean_phonon_energy_meV": null, "huang_rhys_factor": null, "classical_barrier_to_nonradiative_capture_eV": null, "emission_peak_if_radiative_eV": 1.13, "emission_width_at_300_K_eV": 0.11}}, "structure": {"cell": {"a": 3.3, "c": 13.149}, "sites": [["W", "2c", "1/3", "2/3", 0.25], ["Se", "4f", "1/3", "2/3", 0.6233]], "relaxed_in": "r²SCAN+rVV10", "starting_structure": "a measured one from the Crystallography Open Database"}, "ground_state": {"method": "r²SCAN+rVV10", "program": "our DFT code", "energy_above_hull_meV_per_atom": 0, "magnetic_order": "none"}, "notes_on_the_results": {"notes": ["VASP then relaxed the perfect cell and three of the defect's structures in DD-RSH-CAM, on the same lattice but without dispersion forces. The perfect cell's atoms moved by up to 0.02 Å, which gained 0.21 eV, and the defect's structures were given the same moves beforehand. The valence-band top is the perfect cell's highest level, moved by r²SCAN's step from its k-point to the true top. The gap of 1.52 eV is DD-RSH-CAM's by our DFT code on r²SCAN's structure, plus the 0.02 eV by which relaxing widened it at the cell's k-point. These values leave out spin–orbit coupling, which narrows the ground state's gap by 0.08 eV. DD-RSH-CAM's share of exact exchange falls from 100% at short range to 8% at long range, which is the inverse of the crystal's electronic permittivity, and is half way between at 0.4 Å. Where a band edge is made of d levels whose shell isn't full, DD-RSH-CAM's gap can be far too wide: by 1 to 3 eV in the monoxides from MnO to NiO (Liu et al., 2020, J. Phys.: Condens. Matter 32, 015502). In our tests it is 0.7 eV too wide in TiO₂, whose shell is empty, and in LiCoO₂, whose cobalt has no moment, it is 6.5 eV where HSE06 gives 4.2.", "With r²SCAN+rVV10, VASP also relaxed the states that are stable or nearly so in a larger supercell, of 114 atoms whose images lie 14.4 Å apart, and corrected them likewise. That changed their energies by +0.46 eV at +3, +0.16 eV at +2 and −0.02 eV at +1. DD-RSH-CAM wasn't run in that cell, and its energies at those charges are given the same changes. A still larger cell might move a level by up to as much again, either way.", "As the Fermi level rises through the gap, the defect's charge goes from +3 to +2, then +1, then 0. (+3/+2) lies 0.04 eV above the valence-band top and 1.48 eV below the conduction-band bottom. (+2/+1) lies 0.34 eV above the valence-band top and 1.18 eV below the conduction-band bottom. (+1/0) is shallow: no supercell had that charge, and a hydrogen-like model with a calculated band mass of 0.5 free-electron masses binds it by roughly 0.056 eV. No negative state was found to be stable in the gap.", "Counting from the valence-band top, the study from r²SCAN+rVV10's energies, in HSE06's gap of 1.5 eV, has (+3/+2) at 0.01 eV; (+2/+1) at 0.36 eV; (+1/0) shallow, about 0.056 eV from the conduction-band bottom by a hydrogen-like model. That puts (+3/+2) 1.49 eV and (+2/+1) 1.15 eV below HSE06's conduction-band bottom. Not all of that study's levels are settled.", "At a charge of +3, it has 6 Se at 2.53 Å. At a charge of +2, with one unpaired electron and 72% of the atoms' spin on one Al and six W, it has 6 Se at 2.56 Å. At a charge of +1, it has 6 Se at 2.60 Å.", "The defect's own relaxation in DD-RSH-CAM gained 0.02 eV at +3, 0.01 eV at +2 and 0.00 eV at +1.", "At a charge of +2 the defect can capture an electron from the conduction-band bottom, which frees 1.18 eV. The atoms then move, by 2.4 amu^½ Å in mass-weighted distance, and give 0.05 eV to phonons, so the emission peaks at 1.13 eV. They relax too little within the cell for the phonons' energy to be told from noise, but by a classical estimate the band is 0.11 eV wide at half its height at 300 K. As it came, that energy is 19 meV, for a Huang–Rhys factor of 2.4, which is only for information. The two states' parabolas cross 7.0 eV up, which is the classical barrier to capture without light. Any error in DD-RSH-CAM's gap passes into these energies. With so little relaxation the barrier can't be told from noise either. This hybrid's light wasn't checked against measurement.", "No run was made at a charge of 0, so a deeper state there isn't ruled out. No run was made at a negative charge, since the search stops where PBEsol shows no level of the defect's own for more electrons, so such a state isn't ruled out. That near the valence-band top, and at so high a charge, (+3/+2) may not lie in the gap at all, given the error of the correction for the cell's size.", "The functionals r²SCAN+rVV10, HSE06 and DD-RSH-CAM agree that this defect can turn positive (a donor level), but not on its charges: in r²SCAN+rVV10 it is stable at a charge of +2, +1 and 0; in HSE06 and DD-RSH-CAM at +3, +2, +1 and 0. A level counts here however deep it is, and needn't dope the crystal. In r²SCAN+rVV10 a state at a disputed charge isn't counted, so that difference may not be real. Further charges may be stable in each. Of the levels that can be compared, (+2/+1) differs most: r²SCAN+rVV10, HSE06 and DD-RSH-CAM put it 23%, 23% and 22% of the way up their gaps, and differ by 1% of the gap. These results aren't independent: each hybrid starts from r²SCAN+rVV10's structures and spins and tries no other charge, and r²SCAN+rVV10 takes HSE06's band edges.", "Across a series of dopants between the atoms in this crystal, r²SCAN+rVV10, HSE06 and DD-RSH-CAM mostly agree on the trend of the levels that all three give as values. Among 8 dopants, 18 pairs of those levels have the same charges and lie at least 5% of the gap apart in some functional, and all three put 17 of these pairs in the same order. That leaves out any level that one of them doesn't settle, on which they may agree less. On whether a dopant can turn positive, negative, both or neither anywhere in the gap, they agree for 10 of the 11 whose stable charges all three give."]}, "run_times": {"this_property": ["Our DFT code, r²SCAN DFPT permittivity and Born charges with their ground state (6 atoms, 128 k-points, further k-points of its own for the field's response): 41 s on 4 vCPUs (Intel Xeon).", "Our DFT code, RPA@r²SCAN dielectric matrix at one q-point with its ground state (6 atoms, 9 k-points, 1,113 empty bands, 150 eV screening cutoff): 21 s on 16 vCPUs (Intel Xeon).", "Our DFT code, DD-RSH-CAM single point (6 atoms, 128 k-points): 33 s on 16 vCPUs (Intel Xeon).", "Our DFT code, DD-RSH-CAM's screened stand-in single point with band energies (6 atoms, 128 k-points, bands at 3 k-points): 23 s on 16 vCPUs (AMD EPYC).", "Our DFT code, r²SCAN single point, 2 runs (6 atoms): 4 s (363 k-points) and 6 s (98 k-points) on 4 vCPUs.", "Our DFT code, r²SCAN single point with band energies, 3 runs (6 atoms): from 4 s (98 k-points, bands at 27 k-points) to 15 s (243 k-points, bands at 4 k-points) on 4 vCPUs, summing to 28 s.", "Our DFT code, HSE06 single point with band energies (6 atoms, 128 k-points, bands at 3 k-points): 21 s on 16 vCPUs (AMD EPYC).", "Our DFT code, r²SCAN DFPT Γ-point phonons, permittivity and Born charges with their ground state (6 atoms, 128 k-points, further k-points of its own for the field's response): 44 s on 4 vCPUs (AMD EPYC 9R45).", "pydefect, finite-size charge corrections, 21 runs: 2 to 3 s each on 4 vCPUs (AMD EPYC), summing to 56 s.", "Its runs, timed or not, include those on the perfect crystal, and the semilocal search for the defect's structures."]}}